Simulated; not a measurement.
{"formula": "Ba3MnTi2O9", "space_group": "P6_3mc", "property": "orbital make-up of the electronic states", "method": {"name": "r²SCAN+U (U = 1.7 eV on Mn and 1.4 eV on Ti), with Löwdin's projections of the states", "program": "our DFT code", "known_error": "In our tests on eleven compounds of Cr to Ni, VASP's U, which acts on other orbitals than our DFT code's, gave the d states 1 to 9 points more of the valence edge, in one made the lowest empty state another band's, and moved the d states' centre up by up to 0.4 eV and the anion's p down by up to 0.6 in the five where those were compared, while another choice of orbitals often changes a share by 10 to 60% of itself."}, "notes": ["Our DFT code projects the states on free atoms' orbitals, made orthogonal by Löwdin's method, and our own script averages over energy, so counts and shares are approximate.", "A shell's centre is the mean energy of the middle 80% of its filled states, over all its element's atoms, and its marks are the means around their 10% and 90% points. Its count includes its share of the bonds, so a formally empty shell has one too.", "What a shell has below the lowest energy that is counted, as in the 2s bands of N, O and F, is left out, so its count can be short.", "Energies are from the valence-band top, and states are counted down to −12 eV, or −17 for Ba 5p. A shell may have gaps between its marks, so its centre is a mean and needn't be a level. Weight in a distant band can pull a mark far out, and the centre too.", "The U lowers the filled states of the shell that it acts on and raises the empty ones, so these figures depend on its size.", "The shares of the highest filled and the lowest empty state are means over any states that are degenerate with them. Those within 0.3 eV can differ, since a flatter band nearby can outweigh that state.", "The rest of the states lies in shells that aren't named, such as most elements' outer s, or in no orbital, as between the atoms. Most metals' empty p shells aren't projected on, so their neighbours' counts and shares take in part of that weight.", "The empty d shell of Ba is projected on for the shares, and not for the counts.", "The d shell of Ba is wide enough to take in part of the neighbours' states, so its weight in the filled states can be too high.", "These states are calculated without spin–orbit coupling, which would split Ba 5p.", "The remaining notes are on the crystal's structure and ground state.", "In our tests on oxides, the gap in r²SCAN with a U missed measured ones by 0.5 eV on average, and was about as often too wide as too narrow.", "r²SCAN+U can choose the wrong magnetic order, or give one to a crystal that really has none."], "structure": {"cell": {"a": 5.696, "c": 13.942}, "sites": [["Ba", "2a", 0, 0, 0], ["Ba", "2b", "1/3", "2/3", 0.1533], ["Ba", "2b", "1/3", "2/3", 0.8403], ["Mn", "2b", "1/3", "2/3", 0.5918], ["Ti", "2a", 0, 0, 0.2439], ["Ti", "2b", "1/3", "2/3", 0.4009], ["O", "6c", 0.1661, 0.8339, 0.3345], ["O", "6c", 0.1662, 0.8338, 0.6725], ["O", "6c", 0.48, 0.52, 0.5068]], "relaxed_in": "r²SCAN+U (U = 1.7 eV on Mn and 1.4 eV on Ti)", "starting_structure": "a calculated one from the Open Quantum Materials Database"}, "values": {"filled_shells": {"Ba 5p": {"electrons_per_atom": 5.9, "centre_eV": -10.32, "lower_mark_eV": -10.7, "upper_mark_eV": -8.8}, "Mn 3d": {"electrons_per_atom": 4.8, "centre_eV": -3.72, "lower_mark_eV": -5.0, "upper_mark_eV": -1.0}, "Ti 3d": {"electrons_per_atom": 2.0, "centre_eV": -3.01, "lower_mark_eV": -4.3, "upper_mark_eV": -1.4}, "O 2p": {"electrons_per_atom": 5.1, "centre_eV": -2.1, "lower_mark_eV": -4.1, "upper_mark_eV": -0.5}}, "shares_within_0.3_eV_of_the_valence_band_top_percent": {"O 2p": 96, "Ba 5d": 2, "Mn 3d": 1, "the rest": 2}, "shares_within_0.3_eV_of_the_conduction_band_bottom_percent": {"Mn 3d": 44, "O 2p": 35, "Ti 3d": 12, "Ba 5d": 3, "the rest": 6}, "shares_of_the_highest_filled_state_percent": {"O 2p": 99, "the rest": 1}, "shares_of_the_lowest_empty_state_percent": {"Mn 3d": 43, "O 2p": 31, "Ti 3d": 16, "Ba 5d": 4, "the rest": 6}}, "ground_state": {"method": "r²SCAN+U", "program": "our DFT code", "energy_above_hull_meV_per_atom": 2, "magnetic_order": "antiferromagnetic"}, "notes_on_the_results": {"notes": ["The highest energy at which Ba 5p holds most of the states is −9.90 eV, and the next band begins 4.80 eV above that."]}, "run_times": {"this_property": ["Our DFT code, r²SCAN+U single point with density of states, 2 runs (60 atoms, 45 k-points, 240-point k-mesh for the density of states, spin-polarised): 17 to 19 min each on 16 vCPUs (AMD EPYC).", "Of these, the runs added for the analysis of the shells (methods run: r²SCAN+U) used 4.6 vCPU-hours.", "Of these, the runs added for the analysis of the band edges (methods run: r²SCAN+U) used 5.2 vCPU-hours.", "A calculation may also rest on runs that weren't added for it."]}}